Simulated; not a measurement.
{"material": "amorphous SiO₂/largely crystalline HfO₂ with an oxide layer of 50% La and 50% Li", "family": "dipole layers between amorphous silica and largely crystalline hafnia", "design": {"dopant": "La", "codopant": "Li", "share": 50}, "added_cations_1e14_per_cm2": {"La": 3.63, "Li": 3.63}, "method": "Learned potentials made this structure. NEP89 quenched the two films, and PET-MAD relaxed them, and then, with every mass set to 25 u, melted the middle of the stack at 5000 K, held it at 3200 K for 4.5 ps, cooled it to 1400 K in 9 ps and then to 100 K, and relaxed it. r²SCAN at 500 eV (PAW, Γ point, dipole correction) then relaxed it for up to 12 steps, towards 0.12 eV/Å. Atoms tagged 0 stayed where the potentials put them, and those tagged 2 moved as one body. The undoped stacks' and crystalline oxides' values were calculated beforehand in the DFT code, with the same PAW files. A threshold shift is the vacuum step of a blank, which is the same stack with a layer of HfO₂, less this stack's.", "check_against_measurements": "This method missed its check: for six elements, differences between mean shifts were 0.32 V off, where 0.25 was allowed and predicting no change gives 0.44. That supports a large change's direction, and not its size. The other quantities are unchecked. No measured shift was compared for Li.", "limits": "There is no silicon channel, gate metal or fixed charge, and the layer was put at the interface by hand. The potentials have no explicit long-range electrostatics. PET-MAD's energies favour large dipoles more than r²SCAN's do, so it probably exaggerates differences between layers. The slab's free faces can set its gap. The melt's height is fixed by an assumed volume for each oxide, which the added thickness mostly repeats.", "note": "This is one small glass. Its step scatters from glass to glass by 0.6 to 1.2 V, depending on the layer, so only the mean of many is a prediction. A state's shares are as the DFT code divides it among the atoms, and another division would give other shares.", "zero_of_the_shifts": "The blank only adds HfO₂ to HfO₂, which should shift nothing, yet its vacuum step lies 0.26 ± 0.05 V from that of the stack with no layer, for an unknown cause. So the zero of these shifts is unsure by about that much, and those from the blank were mostly more negative than the measured ones.", "threshold_shift_of_all_cells_V": {"mean": -0.989, "standard_error": 0.079, "cells": 128, "mean_from_the_stack_with_no_layer": -0.724}, "r2SCAN": {"vacuum_step_hafnia_less_silica_eV": -0.758, "slab_gap_eV": 4.023, "highest_filled_state_shares": {"Si": 0.0, "O": 0.94, "Hf": 0.04, "Li": 0.01, "La": 0.01}, "lowest_empty_state_shares": {"Si": 0.0, "O": 0.4, "Hf": 0.6, "Li": 0.0, "La": 0.0}, "threshold_shift_V": -0.715, "largest_force_left_eV_per_angstrom": 1.475, "dopants": {"La": {"effective_coordination_number": 5.48, "oxygen_bond_angstrom": 2.429, "share_of_its_oxygens_on_Si": 0.53, "share_of_its_oxygens_on_Hf": 0.53}, "Li": {"effective_coordination_number": 3.41, "oxygen_bond_angstrom": 2.027, "share_of_its_oxygens_on_Si": 0.67, "share_of_its_oxygens_on_Hf": 0.4}}, "Si_O_Si_bridges": 42, "oxygens_on_one_Si": 12, "O_O_bonds": 0}, "structure_from_the_learned_potentials": {"cell_angstrom": [10.5, 10.5, 28.0], "elements": "Si Si O O O O O Si O O Si O O O Si O O O Si O O Si Si O O O O Si O O O O Si O Si O Si O Si O O O O O Si O Si Si Si O O Si Si O O O O O O Si O O O O O Si O Si Si O Si O O O O Hf O Hf Hf Hf O O O O O O Hf Hf Hf O O O Hf Hf Hf O O O O O Hf O O O O Hf Hf O O Hf O Hf O O O Hf Hf O O O Hf Hf O O Hf O Hf Hf O Hf O Hf O O O O O O O O O O O O Li La O Li O La O O Li O O O O Li La La", "tags": "0001110101000000110010010001101100011110110111111000000001011011000101102221221221121121121221121121222211112222121212121211112221221111111122221111111111111111", "positions_angstrom": [[7.484, 8.54, 5.991], [7.099, 0.85, 5.98], [1.597, 6.34, 5.649], [6.953, 2.293, 10.883], [5.217, 4.492, 12.022], [8.588, 0.468, 11.668], [4.735, 9.194, 8.658], [1.769, 9.173, 11.415], [6.748, 2.186, 5.113], [9.843, 2.542, 11.148], [2.865, 2.581, 6.116], [6.34, 3.605, 7.224], [8.898, 7.745, 6.038], [1.711, 3.65, 5.679], [1.023, 4.974, 6.29], [5.766, 0.5, 6.879], [2.722, 5.33, 12.206], [5.018, 6.764, 10.636], [5.43, 6.338, 5.755], [4.28, 2.982, 5.476], [7.223, 6.129, 11.895], [6.027, 9.98, 8.13], [9.657, 0.68, 7.81], [10.16, 4.532, 9.63], [5.428, 6.012, 7.37], [2.886, 7.628, 7.606], [1.308, 4.886, 7.892], [3.655, 4.09, 11.738], [1.468, 6.352, 10.147], [9.919, 5.189, 6.099], [6.528, 0.211, 9.47], [10.438, 7.641, 14.581], [6.574, 5.019, 8.007], [10.076, 2.051, 8.604], [5.82, 3.424, 5.683], [1.681, 2.485, 9.988], [8.361, 2.105, 11.754], [3.351, 2.713, 12.452], [1.432, 6.249, 11.842], [6.456, 7.503, 5.325], [4.395, 1.719, 9.834], [1.812, 7.784, 12.298], [7.07, 8.876, 7.539], [2.38, 10.334, 12.333], [6.019, 5.546, 11.015], [6.446, 4.833, 9.588], [10.186, 7.1, 16.02], [5.786, 1.19, 10.582], [9.203, 9.808, 10.637], [3.097, 2.569, 7.716], [2.08, 8.963, 5.52], [1.762, 10.338, 6.35], [2.645, 7.499, 6.001], [8.332, 1.097, 7.0], [2.472, 10.2, 7.794], [7.482, 9.965, 5.179], [10.321, 6.966, 8.049], [2.613, 8.844, 10.036], [4.007, 6.961, 5.312], [0.503, 5.768, 8.994], [0.258, 9.56, 11.043], [2.395, 1.121, 5.595], [9.34, 10.167, 9.022], [3.559, 4.139, 10.032], [0.201, 0.15, 6.679], [9.241, 6.435, 6.928], [7.943, 5.784, 7.619], [0.081, 2.954, 9.804], [3.154, 8.936, 8.528], [8.257, 8.559, 10.864], [3.199, 2.695, 9.326], [5.884, 4.93, 5.027], [5.56, 4.186, 20.956], [5.562, 7.687, 20.95], [8.087, 0.693, 21.151], [0.004, 7.822, 18.853], [8.084, 7.691, 21.148], [4.303, 0.686, 22.534], [5.484, 0.467, 18.889], [9.553, 4.189, 22.546], [2.833, 7.683, 21.141], [6.416, 2.411, 19.161], [1.574, 9.136, 19.09], [0.313, 0.699, 20.952], [5.409, 0.297, 11.863], [3.796, 1.0, 17.875], [4.305, 4.184, 22.539], [7.606, 2.142, 17.197], [2.788, 9.695, 17.536], [5.593, 2.438, 22.914], [4.04, 3.852, 17.591], [0.309, 4.187, 20.963], [9.553, 7.69, 22.535], [7.89, 6.126, 17.43], [0.207, 4.238, 18.866], [3.154, 2.432, 22.968], [9.557, 9.552, 19.084], [1.321, 0.726, 17.275], [0.345, 9.441, 22.897], [9.164, 7.89, 17.09], [1.722, 9.437, 21.43], [0.311, 7.685, 20.952], [2.837, 0.69, 21.143], [3.154, 9.434, 22.955], [6.774, 2.553, 15.473], [10.341, 0.879, 18.645], [5.548, 4.335, 18.853], [0.084, 5.647, 12.369], [8.404, 5.945, 22.967], [9.557, 0.69, 22.537], [5.564, 0.697, 20.954], [1.718, 2.437, 21.442], [1.511, 5.941, 19.301], [5.593, 9.438, 22.901], [6.698, 9.333, 19.346], [6.969, 5.939, 21.439], [2.545, 2.435, 17.162], [8.085, 4.19, 21.16], [4.182, 9.41, 19.09], [3.155, 5.939, 22.965], [5.28, 7.742, 18.868], [6.972, 9.441, 21.438], [1.41, 2.505, 19.261], [1.038, 7.124, 17.016], [5.106, 7.337, 15.497], [9.412, 5.898, 18.775], [4.302, 7.684, 22.529], [1.717, 5.934, 21.442], [8.406, 9.44, 22.966], [2.79, 5.855, 17.504], [0.344, 5.941, 22.913], [6.969, 2.44, 21.444], [3.74, 5.83, 15.638], [9.067, 0.809, 17.125], [9.318, 2.806, 18.576], [2.881, 9.558, 15.51], [6.746, 6.036, 19.294], [6.388, 7.543, 17.137], [6.432, 5.97, 14.936], [6.506, 0.489, 17.252], [8.406, 2.439, 22.973], [5.593, 5.938, 22.906], [0.345, 2.436, 22.916], [2.834, 4.186, 21.157], [1.54, 8.521, 14.348], [8.671, 5.282, 13.523], [4.228, 5.946, 18.972], [3.561, 6.14, 9.587], [5.241, 8.63, 13.997], [5.136, 3.896, 14.975], [6.939, 4.333, 17.378], [9.315, 5.669, 15.958], [8.102, 9.632, 17.715], [8.238, 3.038, 13.035], [3.792, 7.777, 17.283], [1.426, 4.236, 17.205], [3.32, 2.268, 15.37], [1.923, 1.647, 11.868], [3.986, 0.347, 13.988], [6.215, 8.503, 11.77]]}, "structure_after_r2SCAN": {"cell_angstrom": [10.5, 10.5, 28.0], "elements": "Si Si O O O O O Si O O Si O O O Si O O O Si O O Si Si O O O O Si O O O O Si O Si O Si O Si O O O O O Si O Si Si Si O O Si Si O O O O O O Si O O O O O Si O Si Si O Si O O O O Hf O Hf Hf Hf O O O O O O Hf Hf Hf O O O Hf Hf Hf O O O O O Hf O O O O Hf Hf O O Hf O Hf O O O Hf Hf O O O Hf Hf O O Hf O Hf Hf O Hf O Hf O O O O O O O O O O O O Li La O Li O La O O Li O O O O Li La La", "tags": "0001110101000000110010010001101100011110110111111000000001011011000101102221221221121121121221121121222211112222121212121211112221221111111122221111111111111111", "positions_angstrom": [[7.484, 8.54, 5.991], [7.099, 0.85, 5.98], [1.597, 6.34, 5.649], [6.878, 2.179, 11.014], [5.37, 4.437, 11.825], [8.543, 0.264, 11.563], [4.735, 9.194, 8.658], [1.814, 9.261, 11.379], [6.748, 2.186, 5.113], [9.65, 2.571, 11.128], [2.865, 2.581, 6.116], [6.34, 3.605, 7.224], [8.898, 7.745, 6.038], [1.711, 3.65, 5.679], [1.023, 4.974, 6.29], [5.766, 0.5, 6.879], [3.226, 5.833, 11.906], [5.324, 6.809, 10.515], [5.43, 6.338, 5.755], [4.28, 2.982, 5.476], [7.438, 5.998, 11.808], [6.027, 9.98, 8.13], [9.657, 0.68, 7.81], [10.151, 4.546, 9.648], [5.428, 6.012, 7.37], [2.886, 7.628, 7.606], [1.308, 4.886, 7.892], [3.775, 4.313, 11.525], [1.49, 6.403, 10.061], [9.919, 5.189, 6.099], [6.51, 0.242, 9.45], [9.714, 7.204, 14.045], [6.574, 5.019, 8.007], [10.076, 2.051, 8.604], [5.82, 3.424, 5.683], [1.635, 2.552, 10.019], [8.291, 1.858, 11.807], [3.217, 3.113, 12.401], [1.632, 6.292, 11.717], [6.456, 7.503, 5.325], [4.318, 1.713, 9.919], [1.585, 7.857, 12.248], [7.07, 8.876, 7.539], [2.474, 10.382, 12.267], [6.206, 5.524, 10.923], [6.565, 4.714, 9.556], [9.356, 6.648, 15.47], [5.71, 1.108, 10.614], [9.295, 9.697, 10.53], [3.097, 2.569, 7.716], [2.08, 8.963, 5.52], [1.762, 10.338, 6.35], [2.645, 7.499, 6.001], [8.332, 1.097, 7.0], [2.472, 10.2, 7.794], [7.482, 9.965, 5.179], [10.321, 6.966, 8.049], [2.652, 8.786, 10.038], [4.007, 6.961, 5.312], [0.499, 5.767, 8.98], [0.355, 9.734, 10.932], [2.395, 1.121, 5.595], [9.338, 10.112, 8.945], [3.574, 4.195, 9.869], [0.201, 0.15, 6.679], [9.241, 6.435, 6.928], [7.943, 5.784, 7.619], [0.028, 2.951, 9.837], [3.154, 8.936, 8.528], [8.508, 8.344, 10.707], [3.147, 2.688, 9.334], [5.884, 4.93, 5.027], [4.712, 3.538, 20.336], [4.714, 7.038, 20.33], [7.239, 0.045, 20.53], [-0.915, 7.197, 18.277], [7.236, 7.043, 20.527], [3.455, 0.038, 21.914], [4.674, -0.168, 18.282], [8.705, 3.54, 21.925], [1.985, 7.035, 20.52], [5.6, 1.742, 18.508], [0.684, 8.533, 18.566], [-0.535, 0.051, 20.332], [5.384, 0.106, 11.826], [3.013, 0.402, 17.217], [3.457, 3.536, 21.919], [6.766, 1.452, 16.495], [1.979, 9.071, 17.071], [4.745, 1.79, 22.293], [3.205, 3.251, 16.964], [-0.539, 3.538, 20.342], [8.705, 7.041, 21.914], [6.878, 5.587, 16.589], [-0.708, 3.619, 18.225], [2.306, 1.784, 22.348], [8.675, 8.947, 18.438], [0.529, 0.041, 16.601], [-0.503, 8.793, 22.276], [8.222, 7.345, 16.445], [0.874, 8.789, 20.809], [-0.537, 7.037, 20.332], [1.989, 0.041, 20.523], [2.306, 8.786, 22.334], [5.635, 1.648, 14.84], [9.521, 0.24, 17.987], [4.764, 3.677, 18.227], [0.633, 5.206, 12.326], [7.556, 5.296, 22.347], [8.709, 0.042, 21.917], [4.716, 0.048, 20.334], [0.869, 1.788, 20.822], [0.652, 5.283, 18.69], [4.745, 8.789, 22.281], [5.842, 8.716, 18.77], [6.121, 5.291, 20.819], [1.711, 1.81, 16.503], [7.237, 3.542, 20.539], [3.329, 8.848, 18.58], [2.307, 5.291, 22.345], [4.38, 7.103, 18.359], [6.124, 8.793, 20.817], [0.554, 1.838, 18.615], [0.179, 6.666, 16.475], [4.162, 7.035, 15.103], [8.558, 5.264, 18.02], [3.454, 7.036, 21.909], [0.869, 5.286, 20.821], [7.558, 8.792, 22.345], [1.953, 5.19, 16.986], [-0.504, 5.293, 22.293], [6.121, 1.792, 20.824], [2.866, 5.411, 15.097], [8.261, 0.18, 16.411], [8.466, 2.126, 17.953], [2.674, 8.717, 15.119], [5.907, 5.397, 18.588], [5.478, 7.192, 16.666], [5.625, 5.604, 14.874], [5.676, -0.233, 16.598], [7.557, 1.791, 22.353], [4.745, 5.29, 22.286], [-0.503, 1.788, 22.296], [1.986, 3.537, 20.536], [0.961, 8.074, 14.064], [9.012, 4.827, 12.988], [3.409, 5.229, 18.442], [3.719, 6.289, 9.542], [5.03, 8.239, 13.715], [4.372, 3.561, 14.579], [6.148, 3.613, 16.705], [8.561, 5.195, 15.302], [7.217, 8.969, 17.045], [8.28, 2.566, 13.22], [2.84, 7.095, 16.965], [0.566, 3.609, 16.587], [2.502, 1.731, 14.739], [1.934, 1.753, 12.412], [4.084, -0.083, 14.11], [6.512, 8.418, 11.82]]}, "run_times": ["melt and quench of 2 cells with the learned potential PET-MAD, 64 runs (160 atoms): 3,018 to 5,734 s each on 4 vCPUs (AMD EPYC, Intel Xeon).", "r²SCAN relaxation, 128 runs (160 atoms): 147 to 932 s each on 16 vCPUs (AMD EPYC, Intel Xeon).", "HSE06 single point, 4 runs (160 atoms): 391 to 880 s each on 16 vCPUs (AMD EPYC, Intel Xeon)."]}